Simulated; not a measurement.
{"formula": "Sr3LuFeO6", "space_group": "R-3c", "property": "magnetic ground state among collinear orders", "method": {"name": "r²SCAN+U (U = 2.5 eV on Fe)", "program": "dft", "known_error": "On oxides and halides with a U in our tests, it told rightly whether a magnet has a net moment or is an antiferromagnet in 158 of 184, missed measured ordered moments by 0.3 μB on average, and gave an order to 10 of 11 that really have none. Its competing phases and elements may have used any of our builds. Put on one zero, their energies agreed within 0.13 meV per atom in nine of ten, but about one magnetic run in fifty ended in another state."}, "notes": ["The moments are spins alone, and a site's is that within a sphere whose radius is about 0.4 of its atom's shortest bond.", "In our tests on oxides, the gap in r²SCAN with a U missed measured ones by 0.5 eV on average, and was about as often too wide as too narrow."], "caution": "Some of these results are doubtful; see the notes after them.", "structure": {"cell": {"a": 9.792, "c": 11.231}, "sites": [["Sr", "18e", 0.3661, 0, 0.25], ["Lu", "6a", 0, 0, 0.25], ["Fe", "6b", 0, 0, 0], ["O", "36f", 0.0204, 0.1745, 0.3867]], "relaxed_in": "r²SCAN+U (U = 2.5 eV on Fe)", "starting_structure": "a guess, made by putting other elements into another crystal's structure, and relaxing or resizing it with learned potentials"}, "values": {"magnetic_order": "antiferromagnetic", "kind_of_order_is_decided_in_this_method": true, "net_moment_μB_per_formula_unit": 0.0, "site_moments_μB": {"Fe": [3.96, -3.96], "O": [0.11, -0.11]}, "list_of_orders": [{"order": "the ground state's order (spins opposed in half of the Fe–Fe pairs at 5.62 Å, half at 5.96 Å and all at 6.78 Å)", "energy_meV_per_magnetic_atom": -2.8}, {"order": "spins opposed in all of the Fe–Fe pairs at 5.62 Å, 1/3 at 5.96 Å and 2/3 at 6.78 Å", "energy_meV_per_magnetic_atom": -2.5}, {"order": "spins opposed in all of the Fe–Fe pairs at 5.62 Å, all at 5.96 Å and none at 6.78 Å", "energy_meV_per_magnetic_atom": -2.2}, {"order": "spins opposed in none of the Fe–Fe pairs at 5.62 Å, 2/3 at 5.96 Å and 2/3 at 6.78 Å", "energy_meV_per_magnetic_atom": -1.9}, {"order": "parallel spins", "energy_meV_per_magnetic_atom": 0}]}, "ground_state": {"method": "r²SCAN+U", "program": "dft", "energy_above_hull_meV_per_atom": 20}, "notes_on_the_results": {"notes": ["By their coarse meshes of k-points, the list's energies can be several meV off.", "Spins are opposed in half of the Fe–Fe pairs at 5.62 Å and in half at 5.96 Å. The spins form (001) layers 1.9 Å apart, two up and two down.", "This is the lowest state found from seven collinear starts. The list's distances and energies, per Fe, are from rougher runs with fewer k-points, on the structure relaxed from parallel spins. With the full k-points, and relaxed only where that promised a gain, this state lies 2.7 meV per Fe below parallel spins. Relaxing this order promised next to no gain, so its structure is the one to which the parallel start relaxed. The list leaves out further states, from −1.7 up."]}}